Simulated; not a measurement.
{"formula": "TiO2", "space_group": "I4/m", "property": "orbital make-up of the electronic states", "method": {"name": "r²SCAN, with Löwdin's projections of the states", "program": "our DFT code", "known_error": "In our tests on 61 crystals, our DFT code and VASP agreed within 0.05 eV on a centre and 1 point on a share nine times in ten, but another choice of orbitals often changes a share by 10 to 60% of itself, and typically moves a centre by 0.1 eV, or by 0.3 for an early metal's d and 0.7 for a metal's p."}, "notes": ["Our DFT code projects the states on free atoms' orbitals, made orthogonal by Löwdin's method, and our own script averages over energy, so counts and shares are approximate.", "A shell's centre is the mean energy of the middle 80% of its filled states, over all its element's atoms, and its marks are the means around their 10% and 90% points. Its count includes its share of the bonds, so a formally empty shell has one too.", "What a shell has below the lowest energy that is counted, as in the 2s bands of N, O and F, is left out, so its count can be short.", "Energies are from the valence-band top, and states are counted down to −12 eV. A shell may have gaps between its marks, so its centre is a mean and needn't be a level. Weight in a distant band can pull a mark far out, and the centre too.", "The shares of the highest filled and the lowest empty state are means over any states that are degenerate with them. Those within 0.3 eV can differ, since a flatter band nearby can outweigh that state.", "The rest of the states lies in shells that aren't named, such as most elements' outer s, or in no orbital, as between the atoms. Most metals' empty p shells aren't projected on, so their neighbours' counts and shares take in part of that weight.", "The remaining notes are on the crystal's structure and ground state.", "In a wide-gap oxide of Ti, V, Nb, Ta, Mo or W, the gap in r²SCAN is typically 0 to 15% below the measured edge of absorption, by our tests."], "structure": {"cell": {"a": 10.196, "c": 2.959}, "sites": [["Ti", "8h", 0.1413, 0.325, 0], ["O", "8h", 0.0419, 0.6632, 0], ["O", "8h", 0.291, 0.6561, 0]], "relaxed_in": "r²SCAN", "starting_structure": "a calculated one from the Open Quantum Materials Database"}, "values": {"filled_shells": {"Ti 3d": {"electrons_per_atom": 1.9, "centre_eV": -3.09, "lower_mark_eV": -4.3, "upper_mark_eV": -1.2}, "O 2p": {"electrons_per_atom": 4.9, "centre_eV": -2.26, "lower_mark_eV": -4.1, "upper_mark_eV": -0.6}}, "shares_within_0.3_eV_of_the_valence_band_top_percent": {"O 2p": 96, "Ti 3d": 3, "the rest": 1}, "shares_within_0.3_eV_of_the_conduction_band_bottom_percent": {"Ti 3d": 93, "O 2p": 5, "the rest": 1}, "shares_of_the_highest_filled_state_percent": {"O 2p": 96, "Ti 3d": 3, "the rest": 1}, "shares_of_the_lowest_empty_state_percent": {"Ti 3d": 94, "O 2p": 4, "the rest": 2}}, "ground_state": {"method": "r²SCAN", "program": "our DFT code", "energy_above_hull_meV_per_atom": 65, "magnetic_order": "none"}, "notes_on_the_results": {"notes": ["The remaining notes are on the crystal's structure and ground state.", "The crystal lies 65 meV per atom above another structure of this formula, a measured one (COD 7206075) in space group I4_1/amd.", "Another structure of this formula, a measured one (COD 9001681) in space group P4_2/mnm, lies 51 meV per atom below the crystal."]}, "run_times": {"this_property": ["Our DFT code, r²SCAN single point with density of states (12 atoms, 9×9×9 k-mesh, 19×19×19 k-mesh for the density of states): 55 s on 16 vCPUs (Intel Xeon)."]}}